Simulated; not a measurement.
{"formula": "Ag5Mn2F12", "space_group": "C2/m", "property": "orbital make-up of the electronic states", "method": {"name": "r²SCAN+U (U = 1.7 eV on Mn), with Löwdin's projections of the states", "program": "our DFT code", "known_error": "In our tests on eleven compounds of Cr to Ni, VASP's U, which acts on other orbitals than our DFT code's, gave the d states 1 to 9 points more of the valence edge, in one made the lowest empty state another band's, and moved the d states' centre up by up to 0.4 eV and the anion's p down by up to 0.6 in the five where those were compared, while another choice of orbitals often changes a share by 10 to 60% of itself."}, "notes": ["Our DFT code projects the states on free atoms' orbitals, made orthogonal by Löwdin's method, and our own script averages over energy, so counts and shares are approximate.", "A shell's centre is the mean energy of the middle 80% of its filled states, over all its element's atoms, and its marks are the means around their 10% and 90% points. Its count includes its share of the bonds, so a formally empty shell has one too.", "What a shell has below the lowest energy that is counted, as in the 2s bands of N, O and F, is left out, so its count can be short.", "Energies are from the valence-band top, and states are counted down to −12 eV. A shell may have gaps between its marks, so its centre is a mean and needn't be a level. Weight in a distant band can pull a mark far out, and the centre too.", "The U lowers the filled states of the shell that it acts on and raises the empty ones, so these figures depend on its size.", "The shares of the highest filled and the lowest empty state are means over any states that are degenerate with them. Those within 0.3 eV can differ, since a flatter band nearby can outweigh that state.", "The rest of the states lies in shells that aren't named, such as most elements' outer s, or in no orbital, as between the atoms. Most metals' empty p shells aren't projected on, so their neighbours' counts and shares take in part of that weight.", "The remaining notes are on the crystal's structure and ground state.", "r²SCAN+U can choose the wrong magnetic order, or give one to a crystal that really has none."], "caution": "The crystal's structure or ground state is in some doubt; see the notes after the results.", "values": {"filled_shells": {"Ag 4d": {"electrons_per_atom": 9.8, "centre_eV": -1.46, "lower_mark_eV": -3.8, "upper_mark_eV": -0.6}, "Mn 3d": {"electrons_per_atom": 4.8, "centre_eV": -4.6, "lower_mark_eV": -6.9, "upper_mark_eV": -1.8}, "F 2p": {"electrons_per_atom": 5.7, "centre_eV": -4.59, "lower_mark_eV": -6.3, "upper_mark_eV": -2.3}}, "shares_within_0.3_eV_of_the_valence_band_top_percent": {"Ag 4d": 66, "F 2p": 33, "the rest": 1}, "shares_within_0.3_eV_of_the_conduction_band_bottom_percent": {"Ag 4d": 61, "F 2p": 34, "Mn 3d": 2, "the rest": 4}, "shares_of_the_highest_filled_state_percent": {"Ag 4d": 60, "F 2p": 39, "the rest": 1}, "shares_of_the_lowest_empty_state_percent": {"Ag 4d": 62, "F 2p": 32, "Mn 3d": 1, "the rest": 5}, "other_spins_edge_below_the_valence_band_top_eV": 0.28, "other_spins_edge_above_the_conduction_band_bottom_eV": 1.62, "top_and_bottom_have_opposite_spins": true}, "structure": {"cell": {"a": 12.522, "b": 6.222, "c": 7.481, "beta": 109.2}, "sites": [["Ag", "2a", 0, 0, 0], ["Ag", "4i", 0.2925, 0, 0.0989], ["Ag", "4i", 0.304, 0, 0.6961], ["Mn", "4h", 0, 0.2495, 0.5], ["F", "4i", 0.009, 0, 0.6738], ["F", "4i", 0.4935, 0, 0.322], ["F", "8j", 0.1342, 0.2315, 0.0634], ["F", "8j", 0.1531, 0.2584, 0.5679]], "relaxed_in": "r²SCAN+U (U = 1.7 eV on Mn)", "starting_structure": "a calculated one from the Alexandria database"}, "ground_state": {"method": "r²SCAN+U", "program": "our DFT code", "energy_above_hull_meV_per_atom": 50, "magnetic_order": "ferrimagnetic", "kind_of_order_is_decided_in_this_method": false}, "notes_on_the_results": {"notes": ["The remaining notes are on the crystal's structure and ground state.", "The magnetic order is undecided, since the lowest states are too close to rank with confidence.", "The gap depends on the order: in r²SCAN+U and on the same k-points, another state, with opposed spins and no net moment, has a gap that is 0.05 eV wider.", "The electrons with a U may settle in several states, and this is the lowest that a search found in this cell.", "The crystal has moments on Ag, which has no U, and in our tests on such compounds the gap in r²SCAN+U was typically a third of HSE06's."]}, "run_times": {"this_property": ["Our DFT code, r²SCAN+U single point with density of states (19 atoms, 144 k-points, 800-point k-mesh for the density of states, spin-polarised): 80 s on 16 vCPUs (AMD EPYC)."]}}